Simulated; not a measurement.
{"formula": "V3WRu2", "space_group": "P4/mmm", "property": "Mössbauer parameters", "of": {"nucleus": "99Ru"}, "method": {"name": "r²SCAN", "program": "dft", "known_error": "In our tests its isomer shifts missed 11 measured ones by 0.06 mm/s on average, of a range of 1.9."}, "notes": ["The parameters are for atoms at rest. Velocities are for the γ ray of 89.4 keV. The coupling is eQVzz, for the excited level's tabulated quadrupole moment Q of +231 mb (Stone, IAEA, INDC(NDS)-0833, 2021).", "The hyperfine field rests on the calculated magnetic order, leaves out its orbital and dipolar parts, which can be as large, and isn't given as a value. In our tests on two oxides, with parallel spins, it was 0.9 and 2.9 times the measured one.", "The isomer shift is against Ru metal, from the density at the nucleus by a straight line that is fitted to the measured shifts of 11 sites. Four of those are complex ions, which we calculated in salts of our own choice. We haven't compared this nucleus's calculated couplings with measured ones.", "Spin–orbit coupling is left out, which can move the gradients at and beside W. In our tests it moved some heavy elements' by next to nothing, and Bi's in Bi₂Se₃ by over half.", "The gradients are those of the magnetic state, whose order, uneven filling of the orbitals or slight distortion can give a site a gradient or an asymmetry that the structure's symmetry forbids.", "The remaining notes are on the crystal's structure and ground state.", "r²SCAN can give a metal moments that are too large, or that the real one lacks, and can choose the wrong order."], "structure": {"cell": {"a": 3.012, "c": 9.084}, "sites": [["V", "1a", 0, 0, 0], ["V", "2g", 0, 0, 0.3332], ["W", "1d", 0.5, 0.5, 0.5], ["Ru", "2h", 0.5, 0.5, 0.1647]], "relaxed_in": "r²SCAN", "starting_structure": "a calculated one from the Alexandria database"}, "values": {"sites": {"Ru": {"isomer_shift_mm_per_s": 0.06, "quadrupole_coupling_mm_per_s": -0.2, "Vzz_1e21_V_per_m2": -2.6, "asymmetry": 0, "Vzz_axis": "along c", "contact_hyperfine_field_T": null}}}, "ground_state": {"method": "r²SCAN", "program": "dft", "energy_above_hull_meV_per_atom": 29, "magnetic_order": "ferromagnetic"}, "notes_on_the_results": {"notes": ["At Ru the calculation gives a contact hyperfine field of −2.0 T, counted as positive along the crystal's net spin moment.", "By Löwdin's projections, Ru's d orbitals hold 7.34 electrons, and dxy + dx²−y² − (dxz + dyz)/2 − dz² is +0.01, with z along the axis of Vzz. These counts move charge from anions to cations, so they compare only between sites with like neighbours, and to about 0.03 electron. A positive imbalance makes Vzz more positive, but uneven p orbitals, which aren't counted, often outweigh it."]}, "run_times": {"this_property": ["r²SCAN single point with electric field gradients, 2 runs (6 atoms, spin-polarised): 26 s (2,250 k-points) and 50 s (4,704 k-points) on 16 vCPUs (AMD EPYC).", "r²SCAN single point (6 atoms, 1,024 k-points, spin-polarised): 94 s on 4 vCPUs (Intel Xeon).", "Together these used 27 vCPU-minutes."]}}